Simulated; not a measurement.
{"formula": "SnO2", "crystal": "SnO2", "space_group": "P4_2/mnm", "property": "how much a point defect lowers the lattice thermal conductivity", "of": {"defect": "Li on Sn's site", "site": "2a (0, 0, 0)", "charge": -3, "unpaired_electrons": 0, "guest's_distance_from_that_site_in_r²SCAN_Å": 0.0, "masses_amu": {"Li": 6.9, "Sn": 118.7}, "1e20_per_cm3_as_percent_of_the_atoms": 0.12}, "series": ["Defects on Sn's site in SnO2, at a charge of −3, as scatterers of heat", "Li on Sn's site in SnO2, at each charge, as a scatterer of heat", "Li on Sn's site in different crystals, at a charge of −3, as a scatterer of heat"], "method": {"programs": "VASP 6.6.1 for the forces, phono3py 4.13 for three-phonon scattering and the Boltzmann equation, FourPhonon 1.3 for four-phonon scattering, and our own scripts for the sum over the three lowest branches, isotope scattering (by Tamura's formula), relaxations, force constants and T-matrix", "steps": ["The defect's spin and starting structure were taken from a separate search of ours in VASP, among several structures. By that search's energies in r²SCAN, set against HSE06's band edges, this is its stable charge for Fermi levels from 2.14 to 2.85 eV above the valence-band top, in a gap of 2.85 eV.", "It was relaxed in r²SCAN in supercells of 72 and 192 sites, and from r²SCAN's structure in HSE06 and in PBEsol in 72, each at that method's own lattice constants, in a uniform background charge. Its distances and stretching constants are given for the large supercell in r²SCAN, and for the small one in the other two.", "In each of those, force constants were calculated for the guest and its first neighbours, and for any far-moved or spin-bearing atoms and their neighbours, by moves of ±0.02 Å, with symmetry used for equivalent atoms. In r²SCAN's small supercell that was done for the nearest 9 atoms, out to about the second neighbours, and every method takes the outer ones' part from there. HSE06 and PBEsol take the change from the small supercell to the large one from r²SCAN. Further out, to about 9 Å, the change in the force constants comes from the defect's strain and the pure crystal's third-order constants.", "Each phonon's rate of scattering is the T-matrix's, which holds to all orders for one defect in an endless crystal (after Mingo and others, 2010). It's averaged over the defect's orientations, multiplied by the concentration, and added to the phonon's other rates. A rate that is given for a frequency is a weighted mean over the phonons within about 12% of it, each scaled to it as the fourth power (or within about 20% and as the square, for the pure crystal's). So near a sharp resonance it can be far from the rate at that very frequency. Mass and bonds interfere, so their separate parts don't add up to the whole. A resonance here is a frequency at which one scattering channel's phase shift rises through an odd multiple of π/2, where that channel scatters as strongly as it can. It may be sharp or very broad, and is counted only if the shift goes on by at least 0.1π before it falls back. The shifts are found with the crystal's spectrum smoothed over about 0.2% of its highest frequency, so a resonance that needs a sharper feature of that spectrum, such as a flat band's edge, isn't counted. In 200 tests on coarser grids of frequencies and wavevectors, 96% gave the same result within 3%. In the others the lowest resonance moved by up to 60%, or was found on only one grid.", "The pure crystal was relaxed in each method, at 0 K and with no thermal expansion. HSE06's was relaxed in r²SCAN with the hybrid's change in the forces and stress added, as found in a supercell of 72 atoms.", "Its harmonic force constants come from moving each atom by ±0.02 Å, in r²SCAN in a supercell of 192 atoms. HSE06's and PBEsol's are those, plus the method's own difference from r²SCAN in 72 atoms. Each supercell has one k-point, away from Γ, and a cutoff of 420 eV. The dipoles' long-range part has VASP's Born charges in PBEsol, and the electronic permittivity in r²SCAN from our DFT code. It's multiplied by 1.06 in HSE06 and 0.89 in PBEsol, as fitted to their distant force constants.", "Its third- and fourth-order constants were fitted to the forces in small, randomly shaken supercells, in r²SCAN and in PBEsol. HSE06 has no fit of its own. It takes r²SCAN's, with the third order multiplied by 1.00, the ratio of the two methods' cubic forces in one shaken supercell.", "The conductivity is the lattice's alone, with three-phonon, four-phonon and natural isotope scattering, and is a mean over directions unless one is named. Relaxation times were summed over a mesh of 7,225 wavevectors, except in the three lowest branches, which our own script summed over 6,000 distinct ones that crowd towards Γ. There the three- and four-phonon rates are interpolated, with the three-phonon ones near Γ calculated on meshes two and four times as fine. For longer waves than were calculated, both are taken to fall as the square of the frequency. What the full solution of the Boltzmann equation adds to the relaxation times' result was taken from a mesh of 1,053 wavevectors, and the tunnelling between branches was added."], "known_error": "This method missed our pass mark against measurements at 300 K. For 11 impurities that give few free carriers, r²SCAN's added thermal resistivity is typically off by a factor of 1.6, either way, where the mark was 1.5. The worst three are off by 2.5 to 3, and the conductivity itself typically by 22%. Of 21 pairs of their samples that differ clearly, 15 are in the right order. A twelfth impurity gave no result. No oxide is in that check. It's much worse for dopants that give free carriers. For five in Si, 3C-SiC and GaN, the measured added resistivity is typically four times r²SCAN's, and can be far more, probably because the carriers' own scattering is left out. So these values aren't those of a crystal with that many free carriers. The change in the force constants is cut off beyond the nearest atoms, in every method alike. Against r²SCAN's own forces for a frozen sound wave, on ten dopants, that put the bonds' part of the scattering off by about 10% in the middle of the acoustic band, and by a typical factor of 1.5 (2.7 at worst) at the lowest frequencies tested, either way. Against published calculations of 12 defects, r²SCAN's added resistivity is within 40% for nine. For three shallow dopants it's about two to four times smaller than theirs, which we haven't explained."}, "results": {"r²SCAN": {"mean_conductivity_at_300_K_without_free_carriers_W_per_m_K": {"pure": 47.4, "1e17 per cm³": 47.4, "1e18 per cm³": 47.1, "1e19 per cm³": 44.2, "1e20 per cm³": 30.5, "1e21 per cm³": 12.7}, "defects_per_cm3_that_lower_it_by": {"a tenth": 1.6e+19, "half": 2.2e+20}, "with_1e20_defects_per_cm3": {"fall_at_300_K_percent": 36, "added_thermal_resistivity_at_300_K_m_K_per_kW": 12, "conductivity_at_300_K_with_part_of_the_scattering_W_per_m_K": {"the change of mass alone": 40.0, "the change of the bonds alone": 26.8}, "other_conductivities_W_per_m_K": {"across c, at 300 K": {"pure": 41.5, "with_defects": 27.8}, "along c, at 300 K": {"pure": 59.2, "with_defects": 36.0}, "at 200 K": {"pure": 80.8, "with_defects": 43.4}, "at 400 K": {"pure": 33.2, "with_defects": 23.7}, "at 600 K": {"pure": 20.8, "with_defects": 16.5}, "with boundaries that limit free paths to 20 nm, at 300 K": {"pure": 12.1, "with_defects": 9.12}, "with boundaries that limit free paths to 100 nm, at 300 K": {"pure": 23.9, "with_defects": 15.3}, "with boundaries that limit free paths to 1000 nm, at 300 K": {"pure": 37.8, "with_defects": 22.9}}, "below_which_half_of_the_heat_is_carried_by_relaxation_times_at_300_K": {"frequency_THz": {"pure": 3.1}, "free_path_nm": {"pure": 80}}, "mean_scattering_rates_of_phonons_at_300_K_per_ns": {"1.5 THz": {"by_the_defects": 2.8, "by_their_mass_alone": 0.61, "by_their_bonds_alone": 4.4, "in_the_pure_crystal": 15}, "2 THz": {"by_the_defects": 9.5, "by_their_mass_alone": 1.9, "by_their_bonds_alone": 130, "in_the_pure_crystal": 26}, "3 THz": {"by_the_defects": 73, "by_their_mass_alone": 9.5, "by_their_bonds_alone": 92, "in_the_pure_crystal": 52}, "4 THz": {"by_the_defects": 94, "by_their_mass_alone": 30, "by_their_bonds_alone": 100, "in_the_pure_crystal": 90}, "6 THz": {"by_the_defects": 150, "by_their_mass_alone": 64, "by_their_bonds_alone": 150, "in_the_pure_crystal": 170}, "8 THz": {"by_the_defects": 120, "by_their_mass_alone": 38, "by_their_bonds_alone": 110, "in_the_pure_crystal": 230}}}, "lowest_resonance": {"frequency_THz": 3.0}, "the_guest's_neighbours": [{"to": "2 O", "distance_Å": 2.1, "stretching_constant_eV_per_Å2": 0.3}, {"to": "4 O", "distance_Å": 2.14, "stretching_constant_eV_per_Å2": -0.1}], "Sn's_neighbours_in_the_pure_crystal": [{"to": "6 O", "distance_Å": 2.07, "stretching_constant_eV_per_Å2": 7.8}], "principal_stiffnesses_against_moving_that_atom_alone_eV_per_Å2": {"Li": [2.2, 2.8, 4.1], "Sn in the pure crystal": [20.3, 25.1, 33.6]}}, "HSE06": {"mean_conductivity_at_300_K_without_free_carriers_W_per_m_K": {"pure": 47.9, "1e17 per cm³": 47.9, "1e18 per cm³": 47.6, "1e19 per cm³": 44.7, "1e20 per cm³": 30.8, "1e21 per cm³": 12.6}, "defects_per_cm3_that_lower_it_by": {"a tenth": 1.6e+19, "half": 2.1e+20}, "with_1e20_defects_per_cm3": {"fall_at_300_K_percent": 36, "added_thermal_resistivity_at_300_K_m_K_per_kW": 12, "conductivity_at_300_K_with_part_of_the_scattering_W_per_m_K": {"the change of mass alone": 40.7, "the change of the bonds alone": 27.0}, "other_conductivities_W_per_m_K": {"across c, at 300 K": {"pure": 41.7, "with_defects": 27.9}, "along c, at 300 K": {"pure": 60.4, "with_defects": 36.6}, "at 200 K": {"pure": 82.1, "with_defects": 43.7}, "at 400 K": {"pure": 33.6, "with_defects": 24.0}, "at 600 K": {"pure": 21.0, "with_defects": 16.7}, "with boundaries that limit free paths to 20 nm, at 300 K": {"pure": 12.4, "with_defects": 9.29}, "with boundaries that limit free paths to 100 nm, at 300 K": {"pure": 24.1, "with_defects": 15.5}, "with boundaries that limit free paths to 1000 nm, at 300 K": {"pure": 38.1, "with_defects": 23.1}}, "below_which_half_of_the_heat_is_carried_by_relaxation_times_at_300_K": {"frequency_THz": {"pure": 3.1}, "free_path_nm": {"pure": 83}}, "mean_scattering_rates_of_phonons_at_300_K_per_ns": {"1.5 THz": {"by_the_defects": 3.0, "by_their_mass_alone": 0.6, "by_their_bonds_alone": 22, "in_the_pure_crystal": 14}, "2 THz": {"by_the_defects": 9.9, "by_their_mass_alone": 1.9, "by_their_bonds_alone": 88, "in_the_pure_crystal": 25}, "3 THz": {"by_the_defects": 71, "by_their_mass_alone": 9.4, "by_their_bonds_alone": 85, "in_the_pure_crystal": 51}, "4 THz": {"by_the_defects": 92, "by_their_mass_alone": 30, "by_their_bonds_alone": 95, "in_the_pure_crystal": 90}, "6 THz": {"by_the_defects": 160, "by_their_mass_alone": 64, "by_their_bonds_alone": 150, "in_the_pure_crystal": 170}, "8 THz": {"by_the_defects": 120, "by_their_mass_alone": 32, "by_their_bonds_alone": 110, "in_the_pure_crystal": 220}}}, "lowest_resonance": {"frequency_THz": 3.1}, "the_guest's_neighbours": [{"to": "2 O", "distance_Å": 2.1, "stretching_constant_eV_per_Å2": 0.1}, {"to": "4 O", "distance_Å": 2.15, "stretching_constant_eV_per_Å2": -0.3}], "Sn's_neighbours_in_the_pure_crystal": [{"to": "6 O", "distance_Å": 2.06, "stretching_constant_eV_per_Å2": 7.6}], "principal_stiffnesses_against_moving_that_atom_alone_eV_per_Å2": {"Li": [2.0, 2.5, 3.8], "Sn in the pure crystal": [20.4, 24.5, 33.9]}}, "PBEsol": {"mean_conductivity_at_300_K_without_free_carriers_W_per_m_K": {"pure": 38.6, "1e17 per cm³": 38.6, "1e18 per cm³": 38.3, "1e19 per cm³": 36.2, "1e20 per cm³": 25.3, "1e21 per cm³": 10.8}, "defects_per_cm3_that_lower_it_by": {"a tenth": 1.7e+19, "half": 2.3e+20}, "with_1e20_defects_per_cm3": {"fall_at_300_K_percent": 34, "added_thermal_resistivity_at_300_K_m_K_per_kW": 14, "conductivity_at_300_K_with_part_of_the_scattering_W_per_m_K": {"the change of mass alone": 32.9, "the change of the bonds alone": 22.5}, "other_conductivities_W_per_m_K": {"across c, at 300 K": {"pure": 33.7, "with_defects": 23.1}, "along c, at 300 K": {"pure": 48.3, "with_defects": 29.9}, "at 200 K": {"pure": 65.4, "with_defects": 35.9}, "at 400 K": {"pure": 27.1, "with_defects": 19.7}, "at 600 K": {"pure": 16.9, "with_defects": 13.6}, "with boundaries that limit free paths to 20 nm, at 300 K": {"pure": 10.9, "with_defects": 8.24}, "with boundaries that limit free paths to 100 nm, at 300 K": {"pure": 20.7, "with_defects": 13.5}, "with boundaries that limit free paths to 1000 nm, at 300 K": {"pure": 31.4, "with_defects": 19.5}}, "below_which_half_of_the_heat_is_carried_by_relaxation_times_at_300_K": {"frequency_THz": {"pure": 3.0}, "free_path_nm": {"pure": 68}}, "mean_scattering_rates_of_phonons_at_300_K_per_ns": {"1.5 THz": {"by_the_defects": 3.6, "by_their_mass_alone": 0.71, "by_their_bonds_alone": 8.3, "in_the_pure_crystal": 19}, "2 THz": {"by_the_defects": 12, "by_their_mass_alone": 2.3, "by_their_bonds_alone": 110, "in_the_pure_crystal": 33}, "3 THz": {"by_the_defects": 78, "by_their_mass_alone": 13, "by_their_bonds_alone": 91, "in_the_pure_crystal": 65}, "4 THz": {"by_the_defects": 100, "by_their_mass_alone": 38, "by_their_bonds_alone": 110, "in_the_pure_crystal": 110}, "6 THz": {"by_the_defects": 150, "by_their_mass_alone": 54, "by_their_bonds_alone": 150, "in_the_pure_crystal": 170}, "8 THz": {"by_the_defects": 120, "by_their_mass_alone": 59, "by_their_bonds_alone": 110, "in_the_pure_crystal": 310}}}, "lowest_resonance": {"frequency_THz": 2.7}, "the_guest's_neighbours": [{"to": "2 O", "distance_Å": 2.09, "stretching_constant_eV_per_Å2": 0.3}, {"to": "4 O", "distance_Å": 2.14, "stretching_constant_eV_per_Å2": -0.1}], "Sn's_neighbours_in_the_pure_crystal": [{"to": "6 O", "distance_Å": 2.07, "stretching_constant_eV_per_Å2": 7.3}], "principal_stiffnesses_against_moving_that_atom_alone_eV_per_Å2": {"Li": [2.0, 2.5, 3.8], "Sn in the pure crystal": [18.6, 22.7, 31.2]}}}, "agreement": "At 300 K, 1e20 of these defects per cm³ lower the mean conductivity by 36% in r²SCAN, 36% in HSE06 and 34% in PBEsol. So the methods agree closely on the added resistivity, whose largest value is 1.17 times the smallest. Beside that of the Sn that it replaces, the guest's mean stiffness is 89% lower in r²SCAN, 89% lower in HSE06 and 88% lower in PBEsol. In every method the change of the bonds alone scatters more than that of mass. The lowest resonance is at 3.0 THz in r²SCAN, 3.1 THz in HSE06 and 2.7 THz in PBEsol.", "structure": {"host": {"cell_in_Å": {"r²SCAN": {"a": 4.765, "c": 3.207}, "HSE06": {"a": 4.756, "c": 3.194}, "PBEsol": {"a": 4.772, "c": 3.216}}, "sites_in_r²SCAN": [["Sn", "2a", 0.0, 0.0, 0.0], ["O", "4f", 0.3058, 0.3058, 0.0]], "starting_structure": "a measured one from the Crystallography Open Database"}, "the_guest's_place_in_r²SCAN_as_fractions_of_the_cell": [0.0, 0.0, 0.0], "nearby_atoms_in_r²SCAN_in_Å_from_the_guest_with_x_along_a_and_y_in_the_plane_of_a_and_b": [["Li", 0.0, 0.0, 0.0], ["O", 1.48, 1.48, 0.0], ["O", -1.48, -1.48, 0.0], ["O", 0.96, -0.96, 1.65], ["O", -0.96, 0.96, 1.65], ["O", 0.96, -0.96, -1.65], ["O", -0.96, 0.96, -1.65], ["Sn", 0.0, 0.0, 3.09], ["Sn", 0.0, 0.0, -3.09]]}, "notes": {"on all the methods": ["These values are for this defect alone, spread at random, with no clusters or precipitates. The higher concentrations may be far more than the crystal can dissolve.", "A charged defect comes with free carriers or with other defects that balance its charge, and their own scattering is left out, as is any heat that carriers conduct. For a shallow dopant, the free carriers can scatter more than the dopant does.", "The charge's pull on the ions is included only within the supercell. In 16 tests in r²SCAN, carrying it on to 11 Å by Coulomb's law typically raised the added resistivity by about 10% (from −4 to +21%), so it's probably a little low here, unless other charges screen that pull. The rates at the lowest frequencies typically rose by half, and at most nearly threefold, while some others fell. In 56 more tests it moved the lowest resonance by over 10% in about a tenth, and at most by a factor of two.", "Spin–orbit coupling is left out.", "In r²SCAN, the added resistivity at 1e20 per cm³ changes by 2.1% without the finest mesh of wavevectors, by relaxation times, and by 14% if the second neighbours' own force constants come from the strain alone.", "The pure crystal's own force constants and scattering rates were calculated once beforehand, in 563 core-hours, which the runs below leave out.", "VASP prints its BRMIX warning once in a charged cell's first, rough run, since that starts from neutral atoms' density. That one is harmless."]}, "run_times": ["r²SCAN relaxation in VASP (72 atoms): 794 s on 16 vCPUs (AMD EPYC).", "r²SCAN force constants in VASP (72 atoms): 2,007 s on 16 vCPUs (AMD EPYC).", "the change in the force constants, and the supercell's stability, 4 runs: 2 to 3 s each on 4 vCPUs (AMD EPYC, Intel Xeon).", "r²SCAN relaxation in VASP, 2 runs (192 atoms): 772 to 2,013 s each on 32 vCPUs (AMD EPYC, Intel Xeon).", "r²SCAN force constants in VASP, 3 runs (192 atoms): 3,245 to 5,206 s each on 32 vCPUs (AMD EPYC, Intel Xeon).", "the T-matrix, and the Boltzmann equation in phono3py, 3 runs: 224 to 257 s each on 16 vCPUs (Intel Xeon).", "the scattering's phase shifts, for any resonances, 3 runs: 80 to 88 s each on 16 vCPUs (AMD EPYC, Intel Xeon).", "HSE06 relaxation in VASP (72 atoms): 1,184 s on 32 vCPUs (AMD EPYC).", "HSE06 force constants in VASP, 3 runs (72 atoms): 1,125 to 1,753 s each on 32 vCPUs (AMD EPYC, Intel Xeon).", "PBEsol relaxation in VASP (72 atoms): 333 s on 16 vCPUs (AMD EPYC).", "PBEsol force constants in VASP (72 atoms): 626 s on 16 vCPUs (AMD EPYC)."]}